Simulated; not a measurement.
{"formula": "VCr4Al", "space_group": "P4/mmm", "property": "plasma frequency and Fermi velocity", "method": {"name": "r²SCAN", "program": "The DFT code and BoltzTraP2 26.3.1", "known_error": "In our tests on 28 metals, its plasma frequencies missed the measured ones by 13% in the median and were mostly too high, most of all in the magnets Fe and FeSn, at 1.7 and 2.6 times the measured."}, "notes": ["BoltzTraP2 interpolated the bands from 234 irreducible k-points. The sums over the Fermi surface are at 300 K, without spin–orbit coupling. The plasma frequency is Drude's, unscreened. All electrons are taken to have one mean free path λ, which isn't calculated. Correlations that make electrons heavier are left out.", "These are the figures of the magnetic order that is given, and can change much with that order.", "The remaining notes are on the crystal's structure and ground state.", "r²SCAN puts the magnetic metals Cr, Fe and Co too low in energy beside many of their compounds, so one that has been made can seem unstable, most of all where that element is among its competing phases.", "r²SCAN can give a metal moments that are too large, or that the real one lacks, and can choose the wrong order.", "r²SCAN's large moments on Cr made several metals' volumes over 5% too large in our tests."], "structure": {"cell": {"a": 2.98, "c": 8.987}, "sites": [["V", "1a", 0, 0, 0], ["Cr", "2g", 0, 0, 0.3234], ["Cr", "2h", 0.5, 0.5, 0.1686], ["Al", "1d", 0.5, 0.5, 0.5]], "relaxed_in": "r²SCAN", "starting_structure": "a calculated one from the Alexandria database"}, "values": {"plasma_frequency_eV": 3.52, "rms_fermi_velocity_1e5_m_per_s": 3.63, "resistivity_times_mean_free_path_1e-16_ohm_m2": 16.1, "lowest_plasma_frequency_eV": 2.63, "highest_plasma_frequency_eV": 3.89, "resistivity_times_mean_free_path_along_best_axis_1e-16_ohm_m2": 12.7, "resistivity_times_mean_free_path_along_worst_axis_1e-16_ohm_m2": 35.5, "spin_polarisation_of_current_percent": -1}, "ground_state": {"method": "r²SCAN", "program": "dft", "energy_above_hull_meV_per_atom": 65, "magnetic_order": "ferrimagnetic"}, "notes_on_the_results": {"notes": ["The plasma frequency is 3.89 eV in the ab plane and 2.63 along c, with a root mean square of 3.52.", "The resistivity times λ is 12.7 × 10⁻¹⁶ Ω m² in the ab plane and 35.5 along c, with a harmonic mean of 16.1.", "The mean plasma frequency is 2.47 eV for the majority spin and 2.51 eV for the minority spin, which add in squares. In these sums the two spins have 0.31 and 0.17 states per eV and atom, with root-mean-square velocities of 3.16 and 4.37 × 10⁵ m/s. With one relaxation time, the current's spin polarisation is 1%, in favour of the minority spin."]}, "run_times": {"this_property": ["r²SCAN single point with band energies (6 atoms, 1,152 k-points, bands at 105 k-points, spin-polarised): 18 s on 4 vCPUs (AMD EPYC).", "r²SCAN single point with band energies, 2 runs (6 atoms, 1,152 k-points, spin-polarised): 9 s (bands at 234 k-points) and 10 s (bands at 320 k-points) on 16 vCPUs (AMD EPYC).", "BoltzTraP2, band interpolation and Boltzmann transport, 2 runs (6 atoms, 9 bands): 8 s (105 irreducible k-points) and 8 s (234 irreducible k-points) on 4 vCPUs (AMD EPYC).", "Together these used 7.3 vCPU-minutes."]}}